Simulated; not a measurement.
{"title": "Later ligand exchange, on hydroxylated monoclinic HfO₂(001), with 7.6 bridging OH per nm²: first ZnEt₂ binds at O–H and loses Et as C₂H₆; and in this step the grafted group loses Et as C₂H₆ to another O–H", "sort": "later ligand exchange", "process": "Steps of this sort occur in a precursor's half-cycle of atomic layer deposition. These molecules and this surface are one of many combinations that were calculated for comparison, and need not be a working process.", "equation": "O–H* + O–ZnEt* → (O)₂Zn* + C₂H₆", "notation": "A star marks what is bound to the surface. The atoms before a grafted atom count the surface's hydrogens that its ligands have taken, and it may be bonded to more. Et is ethyl.", "surface": "hydroxylated monoclinic HfO₂(001), with 7.6 bridging OH per nm², carrying the product of O–H* + ZnEt₂ → O–ZnEt* + C₂H₆. Its Zn atom is bonded to two O and one OH of the face's own", "molecules": ["ZnEt₂, diethylzinc (DEZ)", "C₂H₆, ethane"], "series": [{"series": "on several surfaces: first ZnEt₂ binds at X–H and loses Et as C₂H₆; and in this step the grafted group loses Et as C₂H₆ to another X–H", "what_changes": "the surface", "here": "hydroxylated monoclinic HfO₂(001), with 7.6 bridging OH per nm²"}, {"series": "on hydroxylated monoclinic HfO₂(001), with 7.6 bridging OH per nm²: ZnEt₂ loses one Et after another, the first as it arrives from the gas", "what_changes": "the number of ligands already lost", "here": 1}], "method": {"slab": "The slab was cut from the bulk crystal, with 4 trilayers, of which the lowest is held. Water was split on it, at places that were sought with the learned potential PET-MAD and ranked in r²SCAN+rVV10. Its back has the same ending, which is held too. The cell has r²SCAN+rVV10's own lattice constants. For this record DFT relaxed all but the 36 held atoms of the slab's 127 (Hf₃₂ZnC₂H₂₀O₇₂), in a periodic cell of 10.18 by 10.37 Å at 90° (1.06 nm²) that is 27.5 Å high. Any DFT that went into making the slab beforehand, as for its lattice constants, was done in our DFT code, another plane-wave PAW code.", "dft": "Plane-wave PAW DFT in VASP 6.6.1, with a cutoff of 500 eV, the Γ point alone, Gaussian smearing of 0.01 eV and a dipole correction. Each gas is one molecule in a box, at the same cutoff. The PAW datasets are VASP's C_GW_new, H_GW, Hf_sv_GW, O_GW_new and Zn_GW, whose projectors are applied in real space on slabs. Structures were converged on r²SCAN+rVV10's own forces, to 0.03 eV/Å unless a doubt says otherwise, by our optimiser, in which a learned potential only chooses the next point. Each energy is then a single point from a fresh start, with its total moment held at a whole number. Where a closed shell on a slab had orbitals that polarise easily, or a narrow gap, a start with opposed moments was tried too, and a triplet if that won, if the gap was narrow or, in r²SCAN+rVV10, if one atom had filled and empty levels close together. A molecule with a small gap was tried at other total moments. Other methods began from r²SCAN+rVV10's moments, and on a slab kept an open shell's total. The lowest state is given, and that search can miss a lower one. The values in HSE06-D3(BJ), rev-vdW-DF2 and RPBE are such single points on r²SCAN+rVV10's structures, and not those methods' own minima or saddles. RPBE has no dispersion term, so can put a state that dispersion binds, as it does a large adsorbed molecule, far too high. Short launches in RPBE start each run, seed its spins, and print the charges of r²SCAN+rVV10's orbitals, which they then hold still. Their energies and forces, of which VASP can warn, aren't used.", "search": "Paths were searched with the potential PET-MAD (PET-MAD-S 1.6, learned from r²SCAN without spin), with D3(BJ) added. From 12 choices of reacting atoms it relaxed 219 poses with the bonds half made, tried to climb from 32 of them to saddles, and drove the bonds from 20 other starts, and found 45 paths, repeats included. The choices were of these sorts: at an OH bonded to two Hf and one Zn, with that group's own hydrogen; at an OH bonded to two Hf, with that group's own hydrogen; at an OH bonded to two Hf, with the proton of a neighbour, an OH bonded to two Hf; at an OH bonded to two Hf and one Zn, with the proton of a neighbour, an OH bonded to two Hf; at an O atom bonded to three Hf, with the proton of a neighbour, an OH bonded to two Hf; with the proton of an OH bonded to two Hf, the Zn keeping the bonds that it has. A second learned potential made 188 further searches for saddles. 7 of the lowest paths were then tried in DFT. The record gives one that runs downhill from the gas if there is one, and otherwise the lowest, preferring those without side reactions. Each saddle has a negative curvature in DFT, and was followed down on both sides. A lower path, or another reaction altogether, may exist.", "zero_point_terms": "They are harmonic, from the vibrations of 14 atoms at and around the reacting bonds, with all the others held. Each is for r²SCAN+rVV10's own states, and needn't suit a method whose value is between others. DFT's are from central differences of 0.03 Å, which soften the turning of an X–H, so that a free H₂'s or HF's reads up to about 200i cm⁻¹. "}, "known_errors": ["This sort of step missed our check against measurements. Against 4 measured apparent activation energies, of silanes with silica's OH and of water with Al–CH₃, with zero-point terms added, r²SCAN+rVV10 was off by 0.27 eV on average (31% of their mean size), and too low in 2. On the same structures the error was 0.26 eV (30%) in HSE06-D3(BJ), 0.28 eV (33%) in rev-vdW-DF2, 0.48 eV (56%) in RPBE. Of 5 differences over 0.3 eV between those cases, r²SCAN+rVV10 had the right sign in 3, and was off by 0.45 eV (55%) on average. One reference was measured in supercritical CO₂, and one is our slope through two measured rates. No barrier of a metal precursor, or on a nitride, was checked. As a rough test of energies, one molecule's ligand exchanges in r²SCAN+rVV10 released this share of a whole cycle's measured heat, which includes the film's condensation: 72% for Al₂O₃. These checks, and any counts of repeated searches, are from calculations in our DFT code, another code. On our DFT code's structures for 81 cases, VASP's barriers and energies differed from that code's by a mean 0.016 eV in r²SCAN+rVV10 (1.4% of their mean size), by 0.009 eV or less in HSE06-D3(BJ) and RPBE (under 1%), and by 0.031 eV in rev-vdW-DF2 (3%). In the 38 quickest of 64 cases that were repeated whole, r²SCAN+rVV10's values differed by a median 0.013 eV (1%). But three of those searches ended with another path or site, and had values up to fourfold, or 1.5 eV, apart.", "In 97 random steps of this kind, searched with one potential, a second search with twice the tries found a path more than 0.1 eV lower, or one with no barrier, in 16, where barriers averaged 0.9 eV. Three slower ones hadn't ended, and neither search can find a mechanism that wasn't among its routes.", "In our DFT code, a finer k-mesh moved barriers and reaction energies by under 0.01 eV on average (under 1%), and by 0.17 eV at most.", "Energies are electronic ones, extrapolated to no smearing, with no zero-point, thermal or entropy terms and no spin–orbit coupling. They hold for this slab and coverage, and the slab's size wasn't varied for this case."], "reacting_bonds": {"site_and_mechanism": "at an OH bonded to two Hf and one Zn, with that group's own hydrogen", "bonds_to_form": ["H119–C122"], "bonds_to_break": ["O114–H119", "Zn120–C122"]}, "outcome": "One saddle was found on the path. After that the atoms had to be dragged into the product's bonding, and fell out of it when they were let go, so the path's end is no minimum.", "values": [{"quantity": "barrier", "definition": "The energy of the saddle less that of the surface before the step. The path itself starts 0.07 eV above the latter, and no barrier between those two was calculated.", "eV": {"r²SCAN+rVV10": 1.71, "HSE06-D3(BJ)": 1.77, "rev-vdW-DF2": 1.66, "RPBE": 1.76}, "agreement": "The slab's 3 methods with dispersion span 0.11 eV, or 6% of r²SCAN+rVV10's value.", "zero_point_term_to_add_eV": {"r²SCAN+rVV10": -0.12}}, {"quantity": "reaction energy", "definition": "The energy of the products apart less that of the surface before the step. It's negative where the step releases energy. The surface after was relaxed from this path's end, and may not be in its lowest form.", "eV": {"r²SCAN+rVV10": 1.24, "HSE06-D3(BJ)": 1.28, "rev-vdW-DF2": 1.13, "RPBE": 0.76}, "agreement": "The slab's 3 methods with dispersion agree on the sign, and span 0.15 eV, or 12% of r²SCAN+rVV10's value. RPBE, without dispersion, has the same sign as r²SCAN+rVV10.", "zero_point_term_to_add_eV": {"r²SCAN+rVV10": 0.0}}, {"quantity": "reaction energy to the lowest product found", "definition": "The same equation's energy, to the lowest product of a separate search over sites and conformers, which a learned potential proposed and DFT relaxed. No path to that product was calculated. This case's series take this value. Its route or site, before it relaxed: at an OH bonded to two Hf, with the proton of a neighbour, an OH bonded to two Hf. In it O101 is bonded to Hf95 and Hf99; O115 is bonded to H118, Zn120 and Hf100; Zn120 is bonded to O115, O106, O104 and O114.", "eV": {"r²SCAN+rVV10": 0.78, "HSE06-D3(BJ)": 0.76, "rev-vdW-DF2": 0.65, "RPBE": -0.11}, "agreement": "The slab's 3 methods with dispersion agree on the sign, and span 0.13 eV, or 17% of r²SCAN+rVV10's value. RPBE, without dispersion, has the opposite sign to r²SCAN+rVV10."}], "rate_constants": {"about": "log₁₀ of rates in s⁻¹ over one saddle at one site, by harmonic transition-state theory. Each takes its method's energies, and r²SCAN+rVV10's quantum vibrations of the atoms that the zero-point terms cover, with those under 50 cm⁻¹ raised to that. The spread is that of the methods with dispersion. It isn't the whole error, since tunnelling, other paths, anharmonic motion and the other atoms' entropy are left out. None is given where a barrier is too low for the theory, or from a molecule that the method binds by under 3kT. They haven't been checked against measurements, and aren't rates of growth or etching.", "tables": [{"of": "From the surface before the step over the saddle.", "rates": [{"celsius": 100, "log10_per_second": {"r²SCAN+rVV10": -9.0, "HSE06-D3(BJ)": -9.9, "rev-vdW-DF2": -8.3, "RPBE": -9.7}, "spread_in_decades": 1.6}, {"celsius": 200, "log10_per_second": {"r²SCAN+rVV10": -4.4, "HSE06-D3(BJ)": -5.1, "rev-vdW-DF2": -3.9, "RPBE": -5.0}, "spread_in_decades": 1.2}, {"celsius": 300, "log10_per_second": {"r²SCAN+rVV10": -1.5, "HSE06-D3(BJ)": -2.0, "rev-vdW-DF2": -1.0, "RPBE": -1.9}, "spread_in_decades": 1.0}, {"celsius": 400, "log10_per_second": {"r²SCAN+rVV10": 0.6, "HSE06-D3(BJ)": 0.2, "rev-vdW-DF2": 1.0, "RPBE": 0.2}, "spread_in_decades": 0.8}]}]}, "notes": ["Where two minima follow each other on the path, the saddle between them wasn't located. They can differ in conformation or in bonding.", "HSE06-D3(BJ)'s exact exchange is on VASP's coarser grid (PRECFOCK = Fast). "], "states": {"about": "All of these are r²SCAN+rVV10's, unless a key names another method. An atom's number is its place in the cell, and a bonded neighbour is any atom within about 1.3 times the sum of the covalent radii, which at a saddle can be a mere contact. Energies count from the surface before the step, with any arriving gas far away. An imaginary wavenumber is from DFT's curvature along a direction that the optimiser's model gave, so its size is roughly a lower limit. A slab's gap and edges are those of the whole thin slab at its k-points, surface states and underside included, so they aren't the material's own. Where a molecule has no bound empty level, its LUMO is a state of its box. The dipole is the whole cell's, and is positive where its positive end is on top. Bader's charges are from VASP's smooth valence density, in basins that critic2 found, and in tests lay up to 0.23 e from those of our DFT code (about 6% of Si's, and 10% of H's). ", "in_order": [{"state": "the surface before the step", "is": "a minimum", "energy_eV": 0.0, "lengths_Å": {"H119–C122": 4.26, "O114–H119": 0.96, "Zn120–C122": 1.95}, "bonded_neighbours_Å": {"O114": "H119 0.96, Zn120 2.09, Hf99 2.17, Hf96 2.33", "H119": "O114 0.96", "Zn120": "C122 1.95, O104 2.01, O106 2.07, O114 2.09", "C122": "H127 1.09, H126 1.10, C121 1.54, Zn120 1.95"}, "bader_charges_e": {"O114": -1.35, "H119": 0.67, "Zn120": 1.04, "C122": -0.26}, "gap_eV": {"r²SCAN+rVV10": 3.57, "HSE06-D3(BJ)": 4.49}, "band_edges_from_the_vacuum_eV": {"r²SCAN+rVV10": {"highest_filled": -5.94, "lowest_empty": -2.37}, "HSE06-D3(BJ)": {"highest_filled": -6.5, "lowest_empty": -2.0}}, "dipole_e_Å": -0.05}, {"state": "the path's start", "is": "a minimum", "energy_eV": 0.07, "lengths_Å": {"H119–C122": 4.14, "O114–H119": 0.96, "Zn120–C122": 1.94}}, {"state": "the saddle", "is": "a saddle", "energy_eV": 1.71, "lengths_Å": {"H119–C122": 1.4, "O114–H119": 1.3, "Zn120–C122": 2.11}, "angles_deg": {"O114–H119–C122": 169, "Zn120–C122–H119": 56}, "imaginary_wavenumber_per_cm": 1364, "bonded_neighbours_Å": {"O114": "Hf99 2.07, Hf96 2.17, Zn120 2.15", "H119": "C122 1.40, Zn120 1.77", "Zn120": "H119 1.77, O104 1.90, O106 1.90, O114 2.15, C122 2.11", "C122": "H127 1.10, H126 1.11, H119 1.40, C121 1.53, Zn120 2.11"}, "bader_charges_e": {"O114": -1.27, "H119": 0.4, "Zn120": 1.18, "C122": -0.33}, "gap_eV": {"r²SCAN+rVV10": 3.88, "HSE06-D3(BJ)": 4.85}, "dipole_e_Å": 0.25}, {"state": "intermediate 1", "is": "a minimum", "energy_eV": 0.69, "lengths_Å": {"H119–C122": 1.11, "O114–H119": 2.98, "Zn120–C122": 2.42}}, {"state": "the path's end", "is": "no minimum, but the point to which the atoms were dragged", "energy_eV": 1.09, "lengths_Å": {"H119–C122": 1.09, "O114–H119": 4.09, "Zn120–C122": 3.72}}, {"state": "the surface after the step", "is": "a minimum", "bonded_neighbours_Å": {"O114": "Zn120 1.92, Hf99 2.04, Hf96 2.11", "Zn120": "O104 1.84, O106 1.86, O114 1.92"}, "bader_charges_e": {"O114": -1.26, "Zn120": 1.22}, "gap_eV": {"r²SCAN+rVV10": 3.58, "HSE06-D3(BJ)": 4.66}, "band_edges_from_the_vacuum_eV": {"r²SCAN+rVV10": {"highest_filled": -6.59, "lowest_empty": -3.02}, "HSE06-D3(BJ)": {"highest_filled": -7.34, "lowest_empty": -2.67}}, "dipole_e_Å": 0.14}, {"state": "the leaving gas", "is": "a molecule of C₂H₆", "lengths_Å": {"H119–C122": 1.09}, "bonded_neighbours_Å": {"H119": "C122 1.09", "C122": "H127 1.09, H126 1.09, H119 1.09, C121 1.52"}, "bader_charges_e": {"H119": -0.07, "C122": 0.11}, "homo_lumo_gap_eV": {"r²SCAN+rVV10": 8.34, "HSE06-D3(BJ)": 8.75}}]}, "structures": {"about": "Positions in Å of the reacting groups and the atoms that hold them, with the vacuum along +z. The slab is periodic in its plane, so two bonded atoms may be printed a cell apart. The minima and saddles are r²SCAN+rVV10's.", "the path's start": "Hf96 1.59 2.83 15.54; Hf99 3.77 5.41 15.76; O104 0.43 4.34 16.30; O106 2.44 6.51 16.74; O114 2.88 3.96 17.10; H119 3.37 3.26 17.55; Zn120 1.35 5.21 17.87; C121 -0.61 4.76 20.02; C122 0.65 5.56 19.65; H123 -0.44 3.68 19.95; H124 -0.93 4.96 21.05; H125 -1.45 5.01 19.37; H126 0.45 6.63 19.75; H127 1.45 5.34 20.37", "the saddle": "Hf96 1.65 2.81 15.55; Hf99 3.77 5.35 15.75; O104 0.35 4.30 16.37; O106 2.44 6.54 16.79; O114 2.95 3.86 16.93; H119 2.57 3.95 18.17; Zn120 1.42 5.19 17.66; C121 1.13 2.84 19.62; C122 1.94 4.12 19.40; H123 1.59 2.00 19.09; H124 1.05 2.57 20.67; H125 0.11 2.94 19.23; H126 1.46 4.97 19.93; H127 2.92 4.07 19.88", "the surface after the step": "Hf96 1.66 2.80 15.56; Hf99 3.78 5.35 15.73; O104 0.21 4.20 16.46; O106 2.49 6.61 16.82; O114 2.83 3.97 16.88; Zn120 1.44 5.19 17.41"}, "run_times": ["search for the lowest product with the learned potential PET-MAD and D3(BJ), 2 runs (127 to 135 atoms): 509 to 573 s each on 16 vCPUs (AMD EPYC).", "first guesses at the step's saddles with the learned potential PET-MAD and D3(BJ), 2 runs (127 to 135 atoms): 493 to 1,008 s each on 16 vCPUs (AMD EPYC).", "relaxations with a learned potential, and not DFT, 2 runs (119 to 127 atoms): 15 to 60 s each on one shared H100.", "checks of the proposed structures with the learned potential PET-MAD and D3(BJ), 3 runs (127 to 135 atoms): 56 to 137 s each on 8 vCPUs (AMD EPYC, Intel Xeon).", "r²SCAN+rVV10 relaxation in VASP, with the learned potential PET-MAD choosing the steps, 9 runs (119 to 127 atoms): 405 to 1,680 s each on 32 vCPUs (AMD EPYC, Intel Xeon).", "r²SCAN+rVV10 single point in VASP, after a rough start in RPBE, 13 runs (119 to 127 atoms): 362 to 1,043 s each on 32 vCPUs (AMD EPYC, Intel Xeon).", "r²SCAN+rVV10 relaxation of a molecule in VASP, with the learned potential PET-MAD choosing the steps, 5 runs (8 to 15 atoms): 101 to 7,446 s each on 8 vCPUs (AMD EPYC).", "r²SCAN+rVV10 single point of a molecule in VASP, after a rough start in RPBE, 3 runs (8 to 15 atoms): 104 to 295 s each on 8 vCPUs (AMD EPYC, Intel Xeon).", "search for the step's paths with the learned potential PET-MAD and D3(BJ) (127 atoms): 6,023 s on 16 vCPUs (AMD EPYC).", "searches for saddles and their ends with a learned potential, and not DFT, 3 runs (127 atoms): 30 to 246 s each on one shared H100.", "turning groups about their bonds, with no energies: 4 s on 4 vCPUs (AMD EPYC).", "r²SCAN+rVV10 search for saddles and their ends in VASP, with the learned potential PET-MAD choosing the steps (127 atoms): 18,832 s on 32 vCPUs (AMD EPYC).", "rev-vdW-DF2 single point in VASP, after a rough start in RPBE, 4 runs (119 to 127 atoms): 307 to 1,017 s each on 16 vCPUs (AMD EPYC, Intel Xeon).", "RPBE single point in VASP, after a rough start in RPBE, 4 runs (119 to 127 atoms): 374 to 929 s each on 16 vCPUs (AMD EPYC).", "HSE06-D3(BJ) single point in VASP, after a rough start in RPBE, 4 runs (119 to 127 atoms): 884 to 1,227 s each on 32 vCPUs (AMD EPYC, Intel Xeon).", "rev-vdW-DF2 single point of a molecule in VASP, after a rough start in RPBE (8 atoms): 46 s on 8 vCPUs (AMD EPYC).", "RPBE single point of a molecule in VASP, after a rough start in RPBE (8 atoms): 42 s on 8 vCPUs (AMD EPYC).", "HSE06-D3(BJ) single point of a molecule in VASP, after a rough start in RPBE (8 atoms): 57 s on 8 vCPUs (AMD EPYC).", "r²SCAN+rVV10 force constants by finite differences in VASP, 3 runs (119 to 127 atoms): 5,256 to 15,048 s each on 32 vCPUs (AMD EPYC).", "r²SCAN+rVV10 force constants by finite differences in VASP (8 atoms): 1,249 s on 8 vCPUs (AMD EPYC)."]}